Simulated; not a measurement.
{"formula": "Ce2O2S", "space_group": "P-3m1", "property": "effective masses", "method": {"name": "r²SCAN without spin–orbit coupling or phonons, as the bare bands' conductivity masses, averaged over each edge's carriers at 300 K", "program": "The DFT code and BoltzTraP2 26.3.1"}, "notes": ["A carrier's mass is the harmonic mean over directions.", "The distance to the next band is the least at one k-point, among the states within 0.1 eV of the edge.", "The masses are averaged over magnetic domains.", "A density-of-states mass is that of one band with both spins which would hold as many carriers.", "The moments are held in their order, which a real crystal may have lost at 300 K. Another order, even of nearly the same energy, can halve or double a heavy mass.", "The remaining notes are on the crystal's structure and ground state.", "r²SCAN leaves the 4f electron of trivalent Ce at the Fermi level, which can make an insulator a metal. A partly filled 4f shell has several states in r²SCAN, and a calculation can end in one that is up to 0.1 eV per atom above the lowest.", "Beside the open 4f shell of trivalent Ce, Eu or Yb, the gap in r²SCAN usually opens at the 4f levels, and was 4 to 8 times too narrow in our tests on five oxides.", "r²SCAN can choose the wrong magnetic order, or give one to a crystal that really has none."], "caution": "Some of these results are doubtful; see the notes after them.", "structure": {"cell": {"a": 3.989, "c": 6.896}, "sites": [["Ce", "2d", "1/3", "2/3", 0.2811], ["O", "2d", "1/3", "2/3", 0.6284], ["S", "1a", 0, 0, 0]], "relaxed_in": "r²SCAN", "starting_structure": "a calculated one from the Materials Project"}, "values": {"electron_mass_mₑ": 2.4, "electron_masses_by_direction_mₑ": {"in the ab plane": 2.5, "along c": 2.1}, "electron_density_of_states_mass_mₑ": 2.1, "effective_density_of_conduction_states_at_300_K_per_cm3": 7.9e+19, "conduction_bottom_at": "M", "distance_to_the_next_conduction_band_of_its_spin_eV": 0.41, "distance_to_the_conduction_bottom_of_the_other_spin_eV": 0.45, "hole_mass_mₑ": 5.8, "hole_masses_by_direction_mₑ": {"in the ab plane": 7.9, "along c": 3.9}, "hole_density_of_states_mass_mₑ": 3.1, "effective_density_of_valence_states_at_300_K_per_cm3": 1.4e+20, "valence_top_at": "Γ", "distance_to_the_next_valence_band_of_its_spin_eV": 0.21, "distance_to_the_valence_top_of_the_other_spin_eV": 2.83}, "ground_state": {"method": "r²SCAN", "program": "dft", "energy_above_hull_meV_per_atom": 0, "magnetic_order": "ferromagnetic", "kind_of_order_is_decided_in_this_method": false}, "notes_on_the_results": {"notes": ["HSE06 puts the conduction bottom at K, so the electrons' masses may differ from these.", "The gap of these bands, 0.16 eV, is well under HSE06's, 2.32, so their edges may be other states than the real ones, or have other shapes.", "The conduction band may be cerium's 4f, which r²SCAN misplaces.", "The remaining notes are on the crystal's structure and ground state.", "The magnetic order is undecided, since no other order was obtained on this structure.", "The gap depends on the order: in r²SCAN and on the same k-points, another state, with opposed spins and no net moment, has a gap that is 0.20 eV wider.", "A distortion to a lower symmetry shifts atoms by up to 0.01 Å, which is averaged out in the structure that is given."], "on_the_method": {"known_error": "We have no test on magnets or on bands as narrow as its holes', whose masses depend strongly on the functional, and whose real carriers often hop as small polarons."}}, "run_times": {"this_property": ["r²SCAN single point with band energies, 4 runs (5 atoms, 384 k-points, spin-polarised): from 80 s to 1.7 min (both of those: bands at 320 k-points) on 16 vCPUs (AMD EPYC), summing to 6.2 min.", "r²SCAN single point with band energies (5 atoms, 384 k-points, bands at 70 k-points, spin-polarised): 2.7 min on 4 vCPUs (AMD EPYC).", "BoltzTraP2, band interpolation and Boltzmann transport (5 atoms, 6 bands, 480 irreducible k-points): 13 s on 4 vCPUs (AMD EPYC).", "Together these used 1.9 vCPU-hours."]}}